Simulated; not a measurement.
{"fragment": "Zr(C2H4)Br3", "formula": "ZrC2H4Br3", "face": "D0₂₃-ZrAl₃(110)", "about": "Part of a network of reactions for the thermal atomic layer deposition of ZrAl3 on itself. The slab was cut from the crystal at rev-vdW-DF2's lattice (a = 4.007, c = 17.296 Å), and is 8.6 Å thick, with its lowest 57% of atoms held and Al outermost. In rev-vdW-DF2 it had the lowest surface energy of 26 endings of 5 low-index faces that aren't polar, each in its smallest cell, at chemical potentials midway between those of the film's equilibria with its two neighbouring solids. In rev-vdW-DF2's tests of this slab with Cl, CO and an adatom, a finer k-mesh than the energies' moved an energy of adsorption by up to 0.03 eV (1.9%), a wider cell (where the site was the same) by 0.01 eV (0.7%), and more held layers by 0.05 eV (3.6%), where the percentages are of those energies' mean size. The film is taken to be this form of the crystal, though it may grow in another, or be amorphous.", "method": "Plane-wave PAW DFT. rev-vdW-DF2 made the structures and vibrations, from starts that learned potentials proposed, and r²SCAN+rVV10, optB88-vdW and RPBE are single points on those structures. optB88-vdW is close kin to rev-vdW-DF2, so their agreement shows little, and RPBE has no dispersion, so it binds large fragments too weakly. A star marks what is adsorbed. Each fragment is alone in its cell on a clean face, where a film that grows is crowded and rough. Energies are electronic, with no zero-point energy unless they say so. The slab is Al66Zr18, with its lowest 48 atoms held, in a cell of 1.47 nm² by 25 Å, with a dipole correction. Its k-mesh is 2×2 shifted for structures and 3×3 shifted for energies, which are extrapolated from a Gaussian smearing of 0.2 eV. Each energy had a search for lower electronic states. rev-vdW-DF2's also tested for a magnet, and the other methods have spin only where it found one. Free molecules and solids were relaxed in rev-vdW-DF2 too, in cells and meshes of their own, and each method has one cutoff for them and the slab. Atoms count as bonded within 1.22 times the sum of their covalent radii plus 0.1 Å, and hollows of different stacking aren't told apart. Wavenumbers are with the slab held still, so by the reduced mass the stretch of a bond to one of its atoms is too low, by up to about half where that atom is much the lighter.", "search": "The learned potential PET-MAD relaxed 112 starts, which were made by docking it at random sites. It then tried 96 changes to the lowest. Another learned potential relaxed 144 more starts. DFT relaxed 5 of the proposed structures.", "known_errors": ["Against 9 binding energies of H, O and small molecules on Ru, Rh and Ir, derived from measurements, the mean absolute error was 0.33 eV (29% of the mean size) in rev-vdW-DF2, 0.49 (43%) in r²SCAN+rVV10, 0.33 (29%) in optB88-vdW and 0.29 (25%) in RPBE. In rev-vdW-DF2, all of them were too strong. RPBE's error is mostly that of NH₃ and two alkanes, which it binds too weakly or not at all. In rev-vdW-DF2, 7 differences between them of over 0.2 eV (0.61 on average) were 25% off, and 100% had the right sign. So rev-vdW-DF2 missed our pass mark (0.2 eV and 25%, with differences under 50% off and 85% right in sign). Trends between faces are barely tested. No measured case had a halogen, a precursor or a large ligand, or was on Mo or a compound.", "In all 26 whole reactions that were checked against tabulated enthalpies (of metal halides, carbonyls and RuO₄), all four methods put the way from the gaseous precursor to the film too far uphill, by a mean 1.6 to 1.9 eV a molecule (47% to 57% of the mean size). Their spread doesn't show this error, and how it's shared among the steps is unknown.", "A random 75 early fragments were searched again, about three times as hard and from another seed. In rev-vdW-DF2 that found a state over 0.1 eV lower (3% of a mean formation energy) in 6 of them, by at most 0.8 eV. The larger ones among them had had about 50 to 65 starts on PET-MAD, where later ones have 112."], "first_starts_that_became_something_else_on_PET-MAD": {"Zr(C2H4)Br2* + Br*": 7}, "formation_energy_eV": {"reaction": "Zr(solid) + 3 HBr(g) + 2 CH4(g) → Zr(C2H4)Br3* + 3.5 H2(g)", "rev-vdW-DF2": -4.99, "r²SCAN+rVV10": -5.29, "optB88-vdW": -5.24, "RPBE": -3.28, "range": "2.01 eV, 43% of their mean size (0.30 eV without RPBE)", "signs": "agree"}, "in_rev-vdW-DF2": {"bonded": "Zr to 4 Al and 1 Zr; Br to 1 Al (×3); C to 1 Al (×2)", "bonds_to_the_slab_Å": {"Zr1–Al(s)": [2.87, 3.13, 3.15, 3.26], "Zr1–Zr(s)": [3.02], "Br2–Al(s)": [2.59], "Br3–Al(s)": [2.57], "Br4–Al(s)": [2.7], "C5–Al(s)": [2.12], "C8–Al(s)": [2.05]}, "own_bonds_Å": {"Zr1–Br2": 2.71, "Zr1–Br3": 2.69, "Zr1–Br4": 2.64, "Zr1–C5": 2.53, "Zr1–H6": 2.25, "C5–C8": 1.54}, "bader_charge_e": -2.0, "bader_charges_e": {"Zr1": 1.42, "Br2": -0.71, "Br3": -0.69, "Br4": -0.67, "C5": -0.69, "C8": -0.62}, "work_function_eV": {"clean": 4.21, "with_it": 4.26}, "d_band_centre_of_the_bonded_atoms_when_clean_eV": 1.24, "largest_move_of_a_slab_atom_Å": 0.18, "poses_and_their_eV_above_it_on_the_structures_mesh": [["Zr to 4 Al and 1 Zr; Br to 1 Al (×3); C to 1 Al (×2)", 0.0], ["Zr to 4 Al and 1 Zr; Br to 1 Al (×3); C to 1 Al (×2)", 0.11], ["Zr to 4 Al and 1 Zr; Br to 1 Al (×3); C to 1 Al (×2)", 0.17], ["Zr to 4 Al and 1 Zr; Br to 1 Al (×3); C to 1 Al", 0.32], ["Zr to 5 Al; Br to 1 Al (×3); C to 1 Al (×2)", 0.47]], "structure_Å": "Zr1 0.00 0.00 1.57; Br2 -0.06 2.58 2.40; Br3 2.50 -0.06 2.55; Br4 -2.52 -0.11 2.34; C5 0.14 -2.48 2.06; H6 -0.03 -1.79 2.94; H7 1.09 -2.96 2.36; C8 -0.99 -3.51 1.96; H9 -1.96 -3.03 2.16; H10 -0.86 -4.31 2.71; Zr(s) 0.19 0.11 -1.44; Al(s) 2.71 -0.35 0.00; Al(s) 0.77 -2.30 0.04; Al(s) -2.47 0.63 -0.25; Al(s) -0.38 2.73 -0.17; Al(s) -1.36 -4.42 0.16"}, "run_times": ["a search for a fragment's poses with the learned potential PET-MAD (94 atoms): 563 s on 16 vCPUs (AMD EPYC).", "relaxations with a learned potential, and not DFT (94 atoms): 40 s on one shared H100.", "rev-vdW-DF2 relaxation of a slab, 6 runs (84 to 94 atoms): 34 to 283 s each on 16 vCPUs (AMD EPYC, Intel Xeon).", "rev-vdW-DF2 single point on a slab, with a search for lower electronic states, 3 runs (84 to 94 atoms): 63 to 282 s each on 16 vCPUs (AMD EPYC, Intel Xeon).", "r²SCAN+rVV10 single point on a slab, with a search for lower electronic states, 2 runs (84 to 94 atoms): 99 to 275 s each on 16 vCPUs (AMD EPYC, Intel Xeon).", "optB88-vdW single point on a slab, with a search for lower electronic states, 2 runs (84 to 94 atoms): 45 to 56 s each on 16 vCPUs (AMD EPYC).", "RPBE single point on a slab, with a search for lower electronic states, 2 runs (84 to 94 atoms): 31 to 86 s each on 16 vCPUs (AMD EPYC, Intel Xeon).", "rev-vdW-DF2 force constants of an adsorbate by finite differences in the DFT code, 2 runs (94 atoms): 371 to 610 s each on 16 vCPUs (AMD EPYC)."]}